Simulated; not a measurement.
{"property": "hyperfine couplings of a paramagnetic defect, as ESR and ENDOR would see them", "host": "hafnon, HfSiO₄", "formula": "HfSiO4", "defect": "B on a site of Si next to P on a site of Si", "symbol": "B_Si–P_Si", "charge": 1, "spin_S": "1/2", "method": "Every coupling is calculated by DFT, and not measured, in the plane-wave PAW program VASP 6.6.1 (a patched build), with the tensors as in Szász, Hornos, Marsman and Gali (Phys. Rev. B 88, 075202). Each is under its method's name: the screened hybrid HSE06; DD-PBE0, an unscreened hybrid with a share of 1/ε∞ = 0.269 of exact exchange (with ε∞ from r²SCAN in our DFT code); the meta-GGA r²SCAN; or the GGA PBEsol. With less exact exchange a trapped carrier tends to spread further. The cell has 180 sites, on r²SCAN's lattice from our DFT code, with the Γ point alone, a cutoff of 400 eV and the PAW files B, Hf_sv, O, P_GW and Si_GW. The starting structure and the spin came from an earlier search over sites, shapes and spins, in r²SCAN and HSE06 in our DFT code. HSE06 relaxed it at that spin, aiming at forces under 0.05 eV/Å. Each method was then made self-consistent at that one structure and spin, from HSE06's orbitals. The contact term includes VASP's perturbative term for the core's polarisation at B and O, which VASP finds with a GGA's potential in every method. It leaves out the frozen core's polarisation at Hf, P and Si. No quadrupole coupling is given for Hf, as the field gradient there depends too much on the PAW file or on spin–orbit coupling. The calculation is scalar-relativistic, with no spin–orbit coupling, and so has no g shift and no orbital term. It has no vibrations either. Nuclear spins, moments and abundances are from EasySpin's table, after Stone (IAEA INDC(NDS)-0658 and 0650).", "lab_check": "For nuclei other than transition-metal guests' own, the method passed its check against 73 measured couplings of 45 centres: HSE06's median error in a coupling's size was 7%, with 65 within 30%. DD-PBE0's was 7%, r²SCAN's 10% and PBEsol's 19%. HSE06's median error in 16 measured quadrupole couplings' sizes was 8%, and 58 of 71 centres had the point group of their source's model. Signs weren't checked, and many of the measured values were read from abstracts or from others' tables. Another 8 measured centres have no finished calculation.", "known_error": "In tests in HSE06 on a few centres, the largest coupling of the atom with the most spin changed by up to 7% in a cell twice as large (5 centres, in SiC, AlN, Si₃N₄ and HfO₂), by up to 3% with a higher cutoff and finer grids (9 centres), and by under 1% when relaxed further (10). In the first two of those tests, weaker couplings changed by up to 11% and 6%. All of those were at the Γ point. For five more centres in smaller cells of InGaZnO₄, In₂O₃ and ZnO, three of them at a mean-value point, the higher cutoff and finer grids changed none by over 4%. In narrower gaps the spin reaches further, and the errors are larger: for Se⁺ in Si, in PBEsol, 512 sites on a mesh changed the nearest Si's coupling by about 20%, and a weaker one by over a factor of two. Each PAW file was tested on a few small radicals or free ions, against all-electron X2C in PySCF in the same functional, with the coupling's operator by our own code. Each isotope below has VASP's error in a for the worst test with s-like spin, and for the worst with pure p or d spin, whose a comes from polarisation alone, where there was such a test. Those errors are percentages of the all-electron HSE06 value, and a positive one lies on the side away from zero. With p or d spin, much of r²SCAN's and PBEsol's difference from HSE06 in a is this error in the core's treatment, so b and the atoms' spins compare the functionals more fairly. The field gradients weren't tested in that way. Quadrupole couplings of B, Zn, Ga, Ge and In may be somewhat off. Searching 61 defects again, with three times the random moves, found a lower state at 7 of their 183 stable charges (4%).", "definitions": "Couplings are for H = S·A·I, with the state's whole spin S, and include the sign of the isotope's magnetic moment. The isotropic part a is the contact term. The axial part b is half of the dipolar principal value of largest size, so an axial tensor has a + 2b along its axis and a − b across it. At g = 2, 28.0 MHz splits a line by 1 mT. Vzz is the electric field gradient's principal value of largest size, and η is |Vxx − Vyy|/|Vzz|. In the methods other than HSE06, b and Vzz are from the principal values whose axes lie nearest to HSE06's. An atom's spin is the net spin, in electrons, of all the space that is nearer to it than to any other atom, so a vacancy's is shared among its neighbours. The parts by angular momentum are those within its PAW sphere, which misses much of a diffuse orbital and can take in some of a neighbour's. Places are in Å from the defect's middle. They and the axes are in the Cartesian frame of the primitive cell below. A small v is a vacancy.", "structure_in_HSE06": {"in_words": "One B lies on a 4-fold site of Si, with 4 O at 1.45 to 1.62 Å. One P lies on a 4-fold site of Si, with 4 O at 1.54 Å. Those two atoms are 3.43 Å apart.", "atoms_as_element_x_y_z_spin": ["B 0.00 -1.56 0.71 -0.01", "P 0.00 1.56 -0.71 0.00", "O -1.14 -1.67 -0.19 0.04", "O 1.14 -1.67 -0.19 0.04", "O 0.00 -0.56 1.77 0.02", "O 0.00 0.40 -1.71 0.00", "O -1.18 1.56 0.29 0.00", "O 1.18 1.56 0.29 0.00", "O 0.00 2.74 -1.70 0.00", "O 0.00 -2.86 1.68 0.86", "Hf 0.00 -1.78 -2.08 0.00"]}, "spin_on_all_atoms_by_element": {"HSE06": {"B": -0.01, "Hf": -0.02, "O": 1.03, "P": 0.0, "Si": 0.0}, "DD-PBE0": {"B": -0.01, "Hf": -0.02, "O": 1.03, "P": 0.0, "Si": 0.0}, "r²SCAN": {"B": -0.02, "Hf": -0.02, "O": 1.04, "P": 0.0, "Si": 0.0}, "PBEsol": {"B": -0.01, "Hf": -0.02, "O": 1.04, "P": 0.0, "Si": 0.0}}, "isotopes": {"¹¹B": {"I": "3/2", "γ/2π_MHz/T": 13.663, "Q_barn": 0.04059, "natural_abundance_percent": 80.1, "tests_on_radicals": {"with s-like spin": {"all_electron_a_in_HSE06_MHz": 375, "VASP's_error_percent": {"HSE06": 1, "r²SCAN": 2, "PBEsol": 4}}, "with pure p spin": {"all_electron_a_in_HSE06_MHz": -22.0, "VASP's_error_percent": {"HSE06": 99, "r²SCAN": -81, "PBEsol": 5}}, "VASP's_error_in_b_in_HSE06_percent": 2}}, "³¹P": {"I": "1/2", "γ/2π_MHz/T": 17.251, "natural_abundance_percent": 100.0, "tests_on_radicals": {"with s-like spin": {"all_electron_a_in_HSE06_MHz": 1159, "VASP's_error_percent": {"HSE06": 2, "r²SCAN": -4, "PBEsol": 3}}, "with pure p spin": {"all_electron_a_in_HSE06_MHz": 131, "VASP's_error_percent": {"HSE06": 14, "r²SCAN": -21, "PBEsol": 31}}, "VASP's_error_in_b_in_HSE06_percent": -1}}, "¹⁷O": {"I": "5/2", "γ/2π_MHz/T": -5.774, "Q_barn": -0.0256, "natural_abundance_percent": 0.038, "tests_on_radicals": {"with s-like spin": {"all_electron_a_in_HSE06_MHz": -275, "VASP's_error_percent": {"HSE06": 3, "r²SCAN": 15, "PBEsol": 6}}, "with pure p spin": {"all_electron_a_in_HSE06_MHz": -58.8, "VASP's_error_percent": {"HSE06": 5, "r²SCAN": 69, "PBEsol": 19}}, "VASP's_error_in_b_in_HSE06_percent": 2}}, "¹⁷⁷Hf": {"I": "7/2", "γ/2π_MHz/T": 1.728, "Q_barn": 3.37, "natural_abundance_percent": 18.6, "tests_on_radicals": {"with pure d spin": "none", "with s-like spin": {"all_electron_a_in_HSE06_MHz": 511, "VASP's_error_percent": {"HSE06": 10, "r²SCAN": 10, "PBEsol": 12}}, "VASP's_error_in_b_in_HSE06_percent": -7}}, "²⁹Si": {"I": "1/2", "γ/2π_MHz/T": -8.465, "natural_abundance_percent": 4.6832, "tests_on_radicals": {"with s-like spin": {"all_electron_a_in_HSE06_MHz": -416, "VASP's_error_percent": {"HSE06": 1, "r²SCAN": -5, "PBEsol": 2}}, "with pure p spin": {"all_electron_a_in_HSE06_MHz": -145, "VASP's_error_percent": {"HSE06": 3, "r²SCAN": -15, "PBEsol": 8}}, "VASP's_error_in_b_in_HSE06_percent": -1}}}, "about_the_shells": "No symmetry was imposed on the runs. The approximate point group has those of the crystal's operations that keep the nearby atoms within 0.07 Å (0.2 Å in a flexible network, if its bonds match), and the main spins and their couplings within 15%, in HSE06 or on a mesh if one was run. Spins and tensors are averaged over it, since the supercell and its k-point often have less symmetry than the defect. Where they split like nuclei by more than that, the group found is too low. A shell is the nuclei of one element that lie about as far from the defect's middle and whose principal values match within about 5% of the largest, by symmetry or by chance. Its values are their mean, and its place, neighbours and axis are those of one of them. Only the defect's own atoms, those with the most spin and the most strongly coupled are given, and none that lies nearly as close to the defect's image in the next cell. The values are for one frozen structure, whose spin can be gathered on fewer atoms than ESR finds. A real centre that hops or tunnels between like distortions shows their average, and one on another of the host's sites may differ.", "approximate_point_group": "Cs", "shells": [{"nucleus": "¹¹B", "count": 1, "role": "the defect's own", "place_Å": "0.00 -1.56 0.71", "from_the_nearest_atom_with_the_most_spin_Å": 1.62, "neighbours": "4 O at 1.45 to 1.62 Å", "spin_on_each_atom": {"HSE06": -0.014, "DD-PBE0": -0.014, "r²SCAN": -0.017, "PBEsol": -0.013}, "spin_in_its_sphere_in_HSE06": {"s": -0.003, "p": -0.012}, "isotropic_a_MHz": {"HSE06": -13.8, "DD-PBE0": -13.8, "r²SCAN": -16.0, "PBEsol": -13.1}, "core's_part_of_a_in_HSE06_MHz": 1.63, "axial_b_MHz": {"HSE06": 2.92, "DD-PBE0": 2.99, "r²SCAN": 2.26, "PBEsol": 1.53}, "principal_values_in_HSE06_MHz": [-17.1, -16.4, -7.96], "axis_of_b_in_HSE06": "0.00 0.76 -0.65", "quadrupole_coupling_eQVzz/h_MHz": {"HSE06": 1.69, "DD-PBE0": 1.72, "r²SCAN": 1.55, "PBEsol": 1.22}, "η_in_HSE06": 0.18}, {"nucleus": "³¹P", "count": 1, "role": "the defect's own", "place_Å": "0.00 1.56 -0.71", "from_the_nearest_atom_with_the_most_spin_Å": 5.03, "neighbours": "4 O at 1.54 Å", "spin_on_each_atom": {"HSE06": 0.0, "DD-PBE0": 0.0, "r²SCAN": 0.0, "PBEsol": 0.0}, "isotropic_a_MHz": {"HSE06": -0.05, "DD-PBE0": -0.04, "r²SCAN": -0.18, "PBEsol": -0.42}, "axial_b_MHz": {"HSE06": 0.25, "DD-PBE0": 0.25, "r²SCAN": 0.26, "PBEsol": 0.25}, "principal_values_in_HSE06_MHz": [0.45, -0.34, -0.27], "axis_of_b_in_HSE06": "0.00 0.89 -0.45"}, {"nucleus": "¹⁷O", "count": 1, "role": "the one with the most spin in HSE06", "place_Å": "0.00 -2.86 1.68", "neighbours": "1 B at 1.62 Å and 2 Hf at 2.32 to 2.36 Å", "spin_on_each_atom": {"HSE06": 0.864, "DD-PBE0": 0.877, "r²SCAN": 0.76, "PBEsol": 0.589}, "spin_in_its_sphere_in_HSE06": {"s": 0.013, "p": 0.689}, "isotropic_a_MHz": {"HSE06": -54.3, "DD-PBE0": -56.1, "r²SCAN": -95.5, "PBEsol": -24.1}, "core's_part_of_a_in_HSE06_MHz": 109, "axial_b_MHz": {"HSE06": -129, "DD-PBE0": -130, "r²SCAN": -114, "PBEsol": -86.6}, "principal_values_in_HSE06_MHz": [-311, 74.5, 74.0], "axis_of_b_in_HSE06": "1.00 0.00 0.00", "quadrupole_coupling_eQVzz/h_MHz": {"HSE06": -13.5, "DD-PBE0": -13.8, "r²SCAN": -11.4, "PBEsol": -7.48}, "η_in_HSE06": 0.46}, {"nucleus": "¹⁷O", "count": 2, "place_Å": "1.14 -1.67 -0.19", "from_the_nearest_atom_with_the_most_spin_Å": 2.5, "neighbours": "1 B at 1.46 Å and 2 Hf at 2.15 to 2.20 Å", "spin_on_each_atom": {"HSE06": 0.042, "DD-PBE0": 0.038, "r²SCAN": 0.07, "PBEsol": 0.103}, "spin_in_its_sphere_in_HSE06": {"s": 0.001, "p": 0.038}, "isotropic_a_MHz": {"HSE06": -4.15, "DD-PBE0": -4.25, "r²SCAN": -7.55, "PBEsol": -3.37}, "core's_part_of_a_in_HSE06_MHz": 6.21, "axial_b_MHz": {"HSE06": -7.68, "DD-PBE0": -7.1, "r²SCAN": -11.8, "PBEsol": -16.0}, "principal_values_in_HSE06_MHz": [-19.5, 3.65, 3.42], "axis_of_b_in_HSE06": "0.10 0.79 -0.60", "quadrupole_coupling_eQVzz/h_MHz": {"HSE06": -3.98, "DD-PBE0": -4.03, "r²SCAN": -3.44, "PBEsol": -2.9}, "η_in_HSE06": 0.49}, {"nucleus": "¹⁷⁷Hf", "count": 1, "place_Å": "-0.01 -5.11 2.27", "from_the_nearest_atom_with_the_most_spin_Å": 2.32, "neighbours": "8 O at 2.06 to 2.32 Å", "spin_on_each_atom": {"HSE06": -0.006, "DD-PBE0": -0.006, "r²SCAN": -0.007, "PBEsol": -0.006}, "spin_in_its_sphere_in_HSE06": {"p": -0.001, "d": -0.006}, "isotropic_a_MHz": {"HSE06": -10.7, "DD-PBE0": -10.8, "r²SCAN": -10.5, "PBEsol": -8.62}, "axial_b_MHz": {"HSE06": -0.69, "DD-PBE0": -0.72, "r²SCAN": -0.68, "PBEsol": -0.46}, "principal_values_in_HSE06_MHz": [-12.1, -10.0, -10.0], "axis_of_b_in_HSE06": "0.00 0.96 -0.27"}, {"nucleus": "¹⁷⁷Hf", "count": 1, "place_Å": "0.00 -1.70 3.74", "from_the_nearest_atom_with_the_most_spin_Å": 2.36, "neighbours": "8 O at 2.09 to 2.36 Å", "spin_on_each_atom": {"HSE06": -0.009, "DD-PBE0": -0.009, "r²SCAN": -0.01, "PBEsol": -0.009}, "spin_in_its_sphere_in_HSE06": {"p": -0.001, "d": -0.008}, "isotropic_a_MHz": {"HSE06": -10.6, "DD-PBE0": -10.6, "r²SCAN": -10.4, "PBEsol": -9.34}, "axial_b_MHz": {"HSE06": -0.51, "DD-PBE0": -0.52, "r²SCAN": -0.51, "PBEsol": -0.4}, "principal_values_in_HSE06_MHz": [-11.6, -10.2, -9.93], "axis_of_b_in_HSE06": "0.00 0.59 0.81"}, {"nucleus": "¹⁷⁷Hf", "count": 1, "place_Å": "0.00 -1.78 -2.08", "from_the_nearest_atom_with_the_most_spin_Å": 3.91, "neighbours": "8 O at 2.07 to 2.34 Å", "spin_on_each_atom": {"HSE06": 0.0, "DD-PBE0": 0.0, "r²SCAN": -0.001, "PBEsol": -0.002}, "isotropic_a_MHz": {"HSE06": -2.81, "DD-PBE0": -2.71, "r²SCAN": -3.37, "PBEsol": -3.95}, "axial_b_MHz": {"HSE06": 0.23, "DD-PBE0": 0.23, "r²SCAN": 0.24, "PBEsol": 0.19}, "principal_values_in_HSE06_MHz": [-3.09, -3.01, -2.35], "axis_of_b_in_HSE06": "1.00 0.00 0.00"}, {"nucleus": "²⁹Si", "count": 1, "place_Å": "0.00 -5.05 -0.69", "from_the_nearest_atom_with_the_most_spin_Å": 3.22, "neighbours": "4 O at 1.62 to 1.63 Å", "spin_on_each_atom": {"HSE06": 0.0, "DD-PBE0": 0.0, "r²SCAN": -0.001, "PBEsol": -0.001}, "isotropic_a_MHz": {"HSE06": 0.82, "DD-PBE0": 0.76, "r²SCAN": 1.4, "PBEsol": 1.74}, "axial_b_MHz": {"HSE06": -0.36, "DD-PBE0": -0.37, "r²SCAN": -0.32, "PBEsol": -0.26}, "principal_values_in_HSE06_MHz": [1.25, 1.11, 0.09], "axis_of_b_in_HSE06": "0.00 0.66 0.75"}], "agreement_between_methods": {"about": "Each is against HSE06. The overlap is 1 − Σ|s − s′|/Σ(|s| + |s′|) over all atoms, and is 1 where their spins are the same. The counts and the mean are over the shells above that have a principal value of 5 MHz or more in HSE06, and the mean is of the changes' sizes, in the principal value whose axis lies nearest to that of HSE06's largest. DD-PBE0 has nearly HSE06's share of exact exchange in this host, so their agreement is little test.", "DD-PBE0": {"overlap_of_the_atoms'_spins": 0.99, "shells_with_the_same_sign_of_a": "5 of 5", "same_strongest_shell": true, "mean_change_in_the_largest_principal_value_percent": 2}, "r²SCAN": {"overlap_of_the_atoms'_spins": 0.89, "shells_with_the_same_sign_of_a": "5 of 5", "same_strongest_shell": true, "mean_change_in_the_largest_principal_value_percent": 15}, "PBEsol": {"overlap_of_the_atoms'_spins": 0.74, "shells_with_the_same_sign_of_a": "5 of 5", "same_strongest_shell": true, "mean_change_in_the_largest_principal_value_percent": 33}}, "host_crystal": {"space_group": "I4_1/amd", "primitive_cell_Å": ["3.2906 3.2906 2.9854", "-3.2906 -3.2906 2.9854", "3.2906 -3.2906 -2.9854"], "supercell_matrix": [[3, 1, 1], [-1, 0, 2], [-2, -3, -2]], "nearest_image_Å": 13.7}, "run_times": ["a rough start in PBEsol or PBEsol+U, an HSE06 relaxation, and the couplings in HSE06 and then in the three other methods, in VASP (180 atoms): 18,028 s on 16 vCPUs (AMD EPYC)."]}